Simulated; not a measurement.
{"formula": "K5O2I", "space_group": "Cmcm", "property": "electric field gradients and quadrupole couplings", "method": {"name": "r²SCAN+rVV10", "program": "dft", "known_error": "In our tests on 74 crystals, 83 quadrupole couplings of various elements lay typically 10% from the measured ones, and within 25% four times in five, though small ones can be far off."}, "notes": ["The gradients are for atoms at rest. Vzz is the tensor's principal value of largest size. A coupling is the size of eQVzz/h, for the isotope's tabulated quadrupole moment Q (Stone, IAEA, INDC(NDS)-0833, 2021). A site's number counts its element's sites in the structure's order.", "Spin–orbit coupling is left out, which can move the gradients at and beside I. In our tests it moved some heavy elements' by next to nothing, and Bi's in Bi₂Se₃ by over half."], "caution": "Some of these results are doubtful; see the notes after them.", "structure": {"cell": {"a": 5.41, "b": 12.733, "c": 13.794}, "sites": [["K", "4c", 0, 0.1808, 0.25], ["K", "8f", 0, 0.0479, 0.6021], ["K", "8f", 0, 0.3251, 0.5319], ["O", "8f", 0, 0.1457, 0.06], ["I", "4c", 0, 0.4645, 0.25]], "relaxed_in": "r²SCAN+rVV10", "starting_structure": "a calculated one from the Alexandria database"}, "values": {"sites": {"K1": {"Vzz_1e21_V_per_m2": -8.45, "asymmetry": 0.16, "isotope": "39K", "quadrupole_coupling_size_MHz": 12.3, "highest_NQR_line_MHz": 6.18}, "K2": {"Vzz_1e21_V_per_m2": -3.85, "asymmetry": 0.49, "isotope": "39K", "quadrupole_coupling_size_MHz": 5.62, "highest_NQR_line_MHz": 2.92}, "K3": {"Vzz_1e21_V_per_m2": 6.45, "asymmetry": 0.53, "isotope": "39K", "quadrupole_coupling_size_MHz": 9.41, "highest_NQR_line_MHz": 4.92}, "O": {"Vzz_1e21_V_per_m2": -1.63, "asymmetry": 0.89, "isotope": "17O", "quadrupole_coupling_size_MHz": 1.01, "highest_NQR_line_MHz": 0.271}, "I": {"Vzz_1e21_V_per_m2": 1.87, "asymmetry": 0.3, "Vzz_axis": "along b (towards a neighbouring K)", "isotope": "127I", "quadrupole_coupling_size_MHz": 31.0, "highest_NQR_line_MHz": 9.15}}}, "ground_state": {"method": "r²SCAN+rVV10", "program": "dft", "energy_above_hull_meV_per_atom": 87, "magnetic_order": "none"}, "notes_on_the_results": {"notes": ["By Löwdin's projections, I's p orbital along the axis of Vzz holds 1.90 electrons, and the two across it 1.89 each on average. These counts move charge from anions to cations, so they compare only between sites with like neighbours, and to about 0.03 electron. In our tests an imbalance of under 0.2 electron followed the gradient poorly.", "Where the asymmetry is near 1, Vzz's sign and axis say little.", "The remaining notes are on the crystal's structure and ground state.", "At its size, the gap in r²SCAN+rVV10 is typically 20 to 40% too narrow, by our tests, and can be under half the real one."]}, "run_times": {"this_property": ["r²SCAN+rVV10 single point with electric field gradients (16 atoms, 80 k-points): 15 s on 16 vCPUs (Intel Xeon).", "r²SCAN+rVV10 single point (16 atoms, 80 k-points): 16 s on 16 vCPUs (Intel Xeon).", "Together these used 8.3 vCPU-minutes."]}}